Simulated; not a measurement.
{"material": "Pm-3m TbZn(110) on P6/mmm ScB₂(10-11)", "family": "joints between two conductors", "design": {"substrate": "ScB2", "film": "TbZn", "fit": 1}, "method": "One abrupt interface between two stoichiometric slabs in vacuum, at 0 K, with the film strained to the substrate. Indices are on the axes of each space group's standard setting. Each crystal was relaxed beforehand in r²SCAN+rVV10 in VASP. The learned potential PET-MAD ranked its faces and endings, and with D3 chose the arrangement, and but for magnetic metals and some other magnets set the film's thinning and inner displacements and each slab's far face, which DFT holds as they are. r²SCAN+rVV10 in our DFT code (PAW, 480 eV, dipole correction) relaxed up to 6 Å on each side of the interface, and the same atoms of each slab alone, for up to three pairs of endings. The values are those of the pair with the highest work of separation less the cost of its two cuts, which is the potential's less what the bare slabs gain in DFT.", "check_against_measurements": {"summary": "The works were compared with published values for 30 pairs. The 6 pairs of solid elements, whose values rest on estimated surface energies, were 0.27 J/m² off (root mean square), but the 24 of a metal on a carbide, nitride or boride, mostly measured as liquid drops and then raised by 28% (the median by which the solid metals' calculated surface energies exceed their liquids' measured surface tensions), were 1.3 J/m² too high on average, and their differences hardly beat predicting none (1.15 against 1.26 J/m²). The work functions of 41 faces, nearly all of elements, were 0.31 eV off, and 0.11 eV too low on average. Works between other compounds, and the distance, are unchecked. About a fifth of the library was added after this comparison: most of its magnets, ordered alloys and semimetals, every crystal of over 24 atoms, and those with Pr, Nd or a noble gas.", "properties": {"work of separation": {"bar": "missed, with an error in a change of 1.18 J/m², against a bar of 0.45 and 1.44 for predicting no change", "least_change_taken_as_resolved": "1.45 J/m²"}, "contact potential": {"bar": "missed, with an error in a change of 0.41 eV, against a bar of 0.30 and 0.82 for predicting no change", "least_change_taken_as_resolved": "0.45 eV"}}}, "known_limit": "Where our DFT code holds a lanthanide's 4f shell in the core, it uses pslibrary's PAW files with an added f projector. That projector was set by agreement with VASP, so a repeat in VASP isn't wholly independent.", "warnings": ["The 4f electrons of Tb are held in the core, as for a trivalent atom, by pslibrary's PAW files with an added f projector that was set by agreement with VASP.", "Nothing tests how far the two crystals would react in time, or whether this interface could be grown. Other faces, endings or oxygen contents can give very different values."], "substrate": {"formula": "ScB2", "space_group": "P6/mmm", "lattice_lengths_A": [3.143, 3.143, 3.53], "face": "(10-11)", "cells_in_the_ending": 1, "outer_planes_before_relaxing": "B, Sc at 0.4 Å, B at 0.7 Å, B at 2.2 Å", "on_the_relaxed_bare_face": "each element's outermost atom lies at a depth of 0.0 Å for B and 0.1 Å for Sc", "bare_work_function_eV": 3.82}, "film": {"formula": "TbZn", "space_group": "Pm-3m", "lattice_lengths_A": [3.546, 3.546, 3.546], "face": "(110)", "cells_in_the_ending": 1, "outer_planes_before_relaxing": "TbZn, TbZn at 2.5 Å", "on_the_relaxed_bare_face": "each element's outermost atom lies at a depth of 0.0 Å for Tb and 0.0 Å for Zn", "note": "The lattice lengths are the unstrained crystal's, and the bare levels the strained film's.", "bare_work_function_eV": 3.59}, "fit": "3 cells of TbZn(110) on 4 of ScB₂(10-11), with [1-11] along [1-210], in 56.0 Å² and 102 atoms; the film is strained by +2.6% and +2.4% in the plane and −1.8% along its normal", "values": {"work_of_separation_J_per_m2": 2.58, "shortest_distance_across_A": 2.22, "contact_potential_eV": -0.23}, "standard_errors": {}, "definitions": {"work_of_separation_J_per_m2": "The energy to part the interface into two relaxed slabs, with the film still strained.", "shortest_distance_across_A": "The shortest distance between an atom of the substrate and one of the film.", "contact_potential_eV": "The film's work function less the substrate's, on the bare faces that join."}, "search": ["the learned potential PET-MAD, with D3's dispersion, relaxed 32 placings, and has a work of separation of 2.91 J/m² for this one", "ScB₂ ends, before relaxing and in one cell of its face, in B, Sc at 0.4 Å, B at 0.7 Å, B at 2.2 Å", "TbZn ends, before relaxing and in one cell of its face, in TbZn, TbZn at 2.5 Å", "the potential has no spin, and was given Y in place of Tb"], "other_endings": [], "bonding": "shortest distance across 2.22 Å (Zn–B, the film's atom first); contacts within 1.17 times their covalent radii and 0.7 Å of both atoms' shortest: Zn–B 7.1 per nm² at 2.22–2.38 Å, Tb–B 12.5 per nm² at 2.58–2.86 Å, Zn–Sc 7.1 per nm² at 2.82–2.98 Å, Tb–Sc 8.9 per nm² at 3.16–3.36 Å", "structure": {"cell_A": [[-6.287, 0.0, 0.0], [0.0, -8.915, 0.0], [0.0, 0.0, 38.4]], "symbols": "B Sc B B Sc B B Sc B B Sc B B Sc B B Sc B B Sc B B Sc B B Sc B B Sc B B Sc B B Sc B B Sc B B Sc B B Sc B B Sc B B Sc B B Sc B B Sc B B Sc B B Sc B B Sc B B Sc B B Sc B Tb Zn Tb Zn Tb Zn Tb Zn Tb Zn Tb Zn Tb Zn Tb Zn Tb Zn Tb Zn Tb Zn Tb Zn Tb Zn Tb Zn Tb Zn", "substrate_atoms": 72, "positions_from_the_learned_potential_A": [[-4.71, -1.92, 7.64], [-3.14, -3.83, 7.73], [-3.14, -1.36, 8.09], [-3.14, -0.19, 9.56], [-4.71, -2.16, 9.98], [-3.14, -4.12, 10.27], [-3.14, -3.03, 11.73], [-3.14, -0.52, 12.08], [-4.71, -2.48, 12.44], [-4.71, -1.37, 13.87], [-3.14, -3.33, 14.22], [-3.14, -0.83, 14.59], [-4.71, -4.18, 15.99], [-4.7, -1.68, 16.39], [-3.13, -3.64, 16.71], [-3.12, -2.57, 18.25], [-4.74, -4.47, 18.41], [-4.69, -2.03, 18.86], [-1.57, -1.92, 7.64], [-6.29, -3.83, 7.73], [-6.28, -1.36, 8.09], [-6.29, -0.19, 9.56], [-1.57, -2.16, 9.98], [-0.0, -4.12, 10.27], [-6.29, -3.03, 11.73], [-0.0, -0.52, 12.08], [-1.57, -2.48, 12.44], [-1.57, -1.37, 13.87], [-0.0, -3.33, 14.22], [-0.0, -0.83, 14.59], [-1.57, -4.18, 16.0], [-1.58, -1.69, 16.4], [-6.28, -3.64, 16.71], [-6.27, -2.52, 18.16], [-1.54, -4.47, 18.46], [-1.55, -2.0, 18.92], [-3.14, -6.38, 7.64], [-1.57, -8.29, 7.73], [-1.57, -5.81, 8.09], [-1.57, -4.64, 9.56], [-3.14, -6.62, 9.98], [-1.57, -8.57, 10.27], [-1.57, -7.49, 11.73], [-1.57, -4.97, 12.08], [-3.14, -6.94, 12.44], [-3.14, -5.83, 13.87], [-1.57, -7.79, 14.23], [-1.57, -5.28, 14.58], [-3.15, -8.65, 16.03], [-3.15, -6.14, 16.35], [-1.59, -8.11, 16.73], [-1.59, -6.98, 18.14], [-3.15, -0.01, 18.57], [-3.17, -6.39, 18.78], [-6.28, -6.38, 7.64], [-4.71, -8.29, 7.73], [-4.71, -5.81, 8.09], [-4.71, -4.64, 9.56], [-6.29, -6.62, 9.98], [-4.72, -8.57, 10.27], [-4.71, -7.49, 11.73], [-4.72, -4.97, 12.08], [-6.29, -6.94, 12.44], [-0.0, -5.83, 13.87], [-4.72, -7.79, 14.23], [-4.72, -5.28, 14.57], [-0.0, -8.65, 16.02], [-0.0, -6.15, 16.35], [-4.71, -8.11, 16.74], [-4.74, -6.97, 18.19], [-6.26, -0.02, 18.49], [-0.06, -6.45, 18.77], [-5.3, -6.53, 30.76], [-2.15, -6.53, 30.75], [-1.11, -5.04, 28.34], [-0.06, -8.01, 28.37], [-5.3, -6.53, 25.88], [-2.16, -6.53, 25.88], [-1.1, -5.13, 23.22], [-0.01, -7.95, 23.52], [-4.89, -6.61, 20.86], [-1.78, -6.53, 20.51], [-1.11, -0.59, 30.76], [-4.25, -0.59, 30.75], [-3.2, -8.01, 28.34], [-2.16, -2.07, 28.37], [-1.11, -0.58, 25.88], [-4.26, -0.58, 25.88], [-3.29, -8.08, 23.48], [-2.16, -2.16, 23.53], [-1.26, -0.43, 21.32], [-4.58, -0.69, 20.93], [-3.21, -3.56, 30.76], [-0.06, -3.56, 30.75], [-5.3, -2.06, 28.34], [-4.25, -5.04, 28.37], [-3.21, -3.55, 25.88], [-0.06, -3.55, 25.88], [-5.34, -2.15, 23.44], [-4.2, -5.03, 23.44], [-3.13, -3.24, 20.9], [-6.19, -2.95, 20.45]], "relaxed_positions_A": [[-4.71, -1.92, 7.64], [-3.14, -3.83, 7.73], [-3.14, -1.36, 8.09], [-3.14, -0.19, 9.56], [-4.71, -2.16, 9.98], [-3.14, -4.12, 10.27], [-3.14, -3.03, 11.73], [-3.14, -0.52, 12.08], [-4.71, -2.48, 12.44], [-4.71, -1.37, 13.87], [-3.14, -3.32, 14.24], [-3.14, -0.83, 14.6], [-4.71, -4.17, 16.0], [-4.7, -1.67, 16.41], [-3.13, -3.63, 16.73], [-3.12, -2.55, 18.24], [-4.73, -4.46, 18.42], [-4.69, -2.02, 18.86], [-1.57, -1.92, 7.64], [-6.29, -3.83, 7.73], [-6.28, -1.36, 8.09], [-6.29, -0.19, 9.56], [-1.57, -2.16, 9.98], [-0.0, -4.12, 10.27], [-6.29, -3.03, 11.73], [-0.0, -0.52, 12.08], [-1.57, -2.48, 12.44], [-1.57, -1.37, 13.87], [-0.0, -3.32, 14.24], [-0.0, -0.83, 14.6], [-1.57, -4.17, 16.01], [-1.58, -1.67, 16.42], [-6.29, -3.62, 16.72], [-6.27, -2.51, 18.17], [-1.54, -4.47, 18.5], [-1.55, -1.99, 18.92], [-3.14, -6.38, 7.64], [-1.57, -8.29, 7.73], [-1.57, -5.81, 8.09], [-1.57, -4.64, 9.56], [-3.14, -6.62, 9.98], [-1.57, -8.57, 10.27], [-1.57, -7.49, 11.73], [-1.57, -4.97, 12.08], [-3.14, -6.94, 12.44], [-3.14, -5.83, 13.87], [-1.57, -7.78, 14.25], [-1.57, -5.27, 14.58], [-3.15, -8.64, 16.04], [-3.15, -6.13, 16.36], [-1.59, -8.09, 16.74], [-1.59, -6.94, 18.11], [-3.15, 0.01, 18.6], [-3.17, -6.38, 18.77], [-6.28, -6.38, 7.64], [-4.71, -8.29, 7.73], [-4.71, -5.81, 8.09], [-4.71, -4.64, 9.56], [-6.29, -6.62, 9.98], [-4.72, -8.57, 10.27], [-4.71, -7.49, 11.73], [-4.72, -4.97, 12.08], [-6.29, -6.94, 12.44], [0.0, -5.83, 13.87], [-4.72, -7.78, 14.25], [-4.71, -5.28, 14.58], [-0.0, -8.64, 16.04], [-0.0, -6.13, 16.35], [-4.71, -8.1, 16.76], [-4.73, -6.95, 18.18], [-6.27, 0.01, 18.53], [-0.04, -6.42, 18.74], [-5.31, -6.52, 30.75], [-2.16, -6.52, 30.73], [-1.11, -5.02, 28.32], [-0.07, -8.0, 28.36], [-5.31, -6.51, 25.87], [-2.17, -6.51, 25.87], [-1.09, -5.09, 23.18], [0.03, -7.96, 23.5], [-4.88, -6.57, 20.87], [-1.76, -6.67, 20.46], [-1.12, -0.57, 30.75], [-4.26, -0.57, 30.73], [-3.21, -7.99, 28.32], [-2.16, -2.05, 28.36], [-1.12, -0.57, 25.87], [-4.26, -0.57, 25.87], [-3.27, -8.06, 23.42], [-2.23, -2.15, 23.58], [-1.3, -0.51, 21.36], [-4.63, -0.7, 20.89], [-3.21, -3.54, 30.75], [-0.06, -3.54, 30.73], [-5.3, -2.05, 28.32], [-4.26, -5.02, 28.36], [-3.21, -3.54, 25.87], [-0.07, -3.54, 25.87], [-5.36, -2.14, 23.44], [-4.16, -5.0, 23.45], [-3.15, -3.22, 20.94], [-6.19, -2.94, 20.46]], "largest_force_eV_per_A": 0.035}, "run_times": ["structure search with the learned potential PET-MAD and D3 (102 atoms): 138 s on 16 vCPUs (AMD EPYC).", "r²SCAN+rVV10 relaxation of a slab in our DFT code, 3 runs (30 to 102 atoms): 35 to 193 s each on 16 vCPUs (Intel Xeon).", "r²SCAN+rVV10 single point of a slab in our DFT code, 3 runs (30 to 102 atoms): 56 to 465 s each on 16 vCPUs (Intel Xeon)."]}